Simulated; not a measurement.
{"formula": "Ta2CS2", "space_group": "R-3m", "property": "orbital make-up of the electronic states", "method": {"name": "r²SCAN+rVV10, with Löwdin's projections of the states", "program": "our DFT code", "known_error": "In our tests on 61 crystals, our DFT code and VASP agreed within 0.05 eV on a centre and 1 point on a share nine times in ten, but another choice of orbitals often changes a share by 10 to 60% of itself, and typically moves a centre by 0.1 eV, or by 0.3 for an early metal's d and 0.7 for a metal's p."}, "notes": ["Our DFT code projects the states on free atoms' orbitals, made orthogonal by Löwdin's method, and our own script averages over energy, so counts and shares are approximate.", "A shell's centre is the mean energy of the middle 80% of its filled states, over all its element's atoms, and its marks are the means around their 10% and 90% points. Its count includes its share of the bonds, so a formally empty shell has one too.", "Energies are from the Fermi level, and states are counted down to −17 eV. A shell may have gaps between its marks, so its centre is a mean and needn't be a level. Weight in a distant band can pull a mark far out, and the centre too.", "Densities of states are of both spins, and are converged to about 5%, except beside narrow peaks and in dips. Those at the Fermi level are averaged over about 0.1 eV, so beside a steep edge they take in its tail.", "The rest of the states lies in shells that aren't named, such as most elements' outer s, or in no orbital, as between the atoms. Most metals' empty p shells aren't projected on, so their neighbours' counts and shares take in part of that weight.", "These states are calculated without spin–orbit coupling, which would split Ta 5d."], "structure": {"cell": {"a": 3.276, "c": 25.737}, "sites": [["Ta", "6c", 0, 0, 0.3792], ["C", "3a", 0, 0, 0], ["S", "6c", 0, 0, 0.2251]], "relaxed_in": "r²SCAN+rVV10", "starting_structure": "a calculated one from the Materials Project"}, "values": {"filled_shells": {"Ta 5d": {"electrons_per_atom": 3.8, "centre_eV": null, "lower_mark_eV": null, "upper_mark_eV": -1.2}, "C 2p": {"electrons_per_atom": 3.4, "centre_eV": -5.11, "lower_mark_eV": -7.0, "upper_mark_eV": -2.4}, "S 3p": {"electrons_per_atom": 4.4, "centre_eV": -3.71, "lower_mark_eV": -5.9, "upper_mark_eV": -1.7}}, "states_at_the_fermi_level_per_eV_per_atom": 0.27, "mean_states_per_eV_per_atom_in_ranges_from_the_fermi_level": {"−1.5 to 0 eV": 0.24, "−0.3 to 0 eV": 0.19, "0 to 0.3 eV": 0.29, "0 to 1.5 eV": 0.25}, "shares_at_the_fermi_level_percent": {"Ta 5d": 55, "S 3p": 33, "C 2p": 9, "the rest": 3}, "states_at_the_fermi_level_per_eV_per_atom_of_its_element": {"Ta 5d": 0.37, "C 2p": 0.12, "S 3p": 0.23}}, "ground_state": {"method": "r²SCAN+rVV10", "program": "our DFT code", "energy_above_hull_meV_per_atom": 15, "magnetic_order": "none"}, "notes_on_the_results": {"notes": ["Part of Ta 5d lies far down, among the s bands, which pull its lower mark down to −10.8 eV, and can pull its centre too, which comes out at −4.59 eV, so neither is given as a value.", "Within 1.5 eV of the Fermi level the density of states, per eV and atom and averaged over about 0.1 eV, is highest (0.30) at −0.60 eV. Within 1.5 eV of the Fermi level it is lowest (0.15) at −0.30 eV.", "The remaining notes are on the crystal's structure and ground state.", "The crystal lies 15 meV per atom above another structure of this formula, one from our own calculations in space group P3m1."]}, "run_times": {"this_property": ["Our DFT code, r²SCAN+rVV10 single point with density of states (5 atoms, 13×13×13 k-mesh, 23×23×23 k-mesh for the density of states): 16 s on 16 vCPUs (AMD EPYC)."]}}